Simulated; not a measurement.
{"formula": "Zn2SnS4", "space_group": "I-42m", "property": "infrared spectrum", "method": {"name": "r²SCAN, from the harmonic vibrations at Γ and the Born charges", "program": "dft", "known_error": "In our tests of r²SCAN on 200 measured infrared and Raman lines of 41 crystals, half of the frequencies were within 1.6% and nine in ten within 7%, soft ones worst, but no intensity was compared with a measurement."}, "notes": ["By symmetry, the optical modes are 2A1 + 2B1, seen in Raman spectra alone; 3B2 + 5E, seen in both Raman and infrared spectra; and A2, seen in neither.", "Only a few kinds of bond are examined in naming a mode's motion, so it may also stretch others.", "The lines are at their harmonic, transverse frequencies. Stability away from Γ wasn't calculated. Intensities are areas, averaged over directions and for a mole of the formula as it's written. A relative one has the largest as 100, and is null where symmetry forbids the line. Brackets give the direction of the field that is absorbed. Only the main shares of the kinetic energy are given.", "The values leave out spin–orbit coupling.", "The remaining notes are on the crystal's structure and ground state.", "The gap in r²SCAN is typically 20 to 30% too narrow, by our tests."], "values": {"infrared_active_lines": 8, "strongest_line_cm-1": 278, "its_intensity_km_per_mol": 941, "total_intensity_km_per_mol": 1895, "highest_polar_longitudinal_frequency_cm-1": 375, "lines": [{"frequency_cm-1": 96, "symmetry": "E (⊥ c)", "relative_intensity": 2, "raman_active": true, "kinetic_energy": "Zn 43%, Sn 31%, S 26%"}, {"frequency_cm-1": 102, "symmetry": "B1", "relative_intensity": null, "raman_active": true, "kinetic_energy": "Zn 89%"}, {"frequency_cm-1": 115, "symmetry": "E (⊥ c)", "relative_intensity": 1, "raman_active": true, "kinetic_energy": "Zn 63%, S 27%"}, {"frequency_cm-1": 152, "symmetry": "B2 (∥ c)", "relative_intensity": 9, "raman_active": true, "kinetic_energy": "Sn 50%, S 40%"}, {"frequency_cm-1": 216, "symmetry": "A1", "relative_intensity": null, "raman_active": true, "kinetic_energy": "S 100%"}, {"frequency_cm-1": 234, "symmetry": "B2 (∥ c)", "relative_intensity": 30, "raman_active": true, "kinetic_energy": "Zn 55%, S 42%", "motion": "stretches Zn–S"}, {"frequency_cm-1": 243, "symmetry": "E (⊥ c)", "relative_intensity": 3, "raman_active": true, "kinetic_energy": "S 58%, Zn 36%", "motion": "stretches Zn–S"}, {"frequency_cm-1": 278, "symmetry": "E (⊥ c)", "relative_intensity": 100, "raman_active": true, "kinetic_energy": "S 73%, Zn 23%", "motion": "stretches Zn–S"}, {"frequency_cm-1": 294, "symmetry": "A2", "relative_intensity": null, "raman_active": false, "kinetic_energy": "S 100%", "motion": "stretches Zn–S"}, {"frequency_cm-1": 324, "symmetry": "B1", "relative_intensity": null, "raman_active": true, "kinetic_energy": "S 89%", "motion": "stretches Zn–S"}, {"frequency_cm-1": 342, "symmetry": "B2 (∥ c)", "relative_intensity": 36, "raman_active": true, "kinetic_energy": "S 84%, Sn 15%", "motion": "stretches Sn–S"}, {"frequency_cm-1": 344, "symmetry": "A1", "relative_intensity": null, "raman_active": true, "kinetic_energy": "S 100%", "motion": "stretches Sn–S"}, {"frequency_cm-1": 350, "symmetry": "E (⊥ c)", "relative_intensity": 21, "raman_active": true, "kinetic_energy": "S 82%, Sn 18%", "motion": "stretches Sn–S"}]}, "structure": {"cell": {"a": 5.428, "c": 10.711}, "sites": [["Zn", "4d", 0, 0.5, 0.25], ["Sn", "2a", 0, 0, 0], ["S", "8i", 0.2385, 0.2385, 0.3752]], "relaxed_in": "r²SCAN", "starting_structure": "a calculated one, made by putting other elements into a structure from the Materials Project or the Crystallography Open Database and relaxing it with the learned potential PET-OMat"}, "ground_state": {"method": "r²SCAN", "program": "dft", "energy_above_hull_meV_per_atom": 42, "magnetic_order": "none"}, "notes_on_the_results": {"notes": ["The Born charges, as means over directions and each element's atoms, are 2.01 for Zn, 3.15 for Sn and −1.79 for S. A line's dipole needn't follow from the mean Born charges, since their principal values run from −2.29 to −1.08 for S."]}, "run_times": {"this_property": ["r²SCAN DFPT Γ-point phonons, permittivity and Born charges with their ground state (7 atoms, 5×5×5 k-mesh, further k-points of its own for the field's response): 26 s on 4 vCPUs (AMD EPYC 9R45)."]}}